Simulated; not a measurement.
{"formula": "Ti4W", "space_group": "P2_1/m", "property": "magnetic ground state among collinear orders", "method": {"name": "r²SCAN", "program": "dft", "known_error": "On metals with no moment on V to Ni or in an f shell in our tests, it told rightly whether a magnet has a net moment or is an antiferromagnet in 4 of 7, gave moments to 7 of 18 that have no magnetic order, and made weak magnets' moments several times too large. Its competing phases and elements may have used any of our builds. Put on one zero, their energies agreed within 0.13 meV per atom in nine of ten, but about one magnetic run in fifty ended in another state."}, "notes": ["The moments are spins alone, and a site's is that within a sphere whose radius is about 0.4 of its atom's shortest bond.", "A label such as Ti1 counts that element's sites, in the structure's order.", "The values with spin–orbit coupling rest on a further run, with no atom moved and the spins started along c. All the others leave it out."], "caution": "Some of these results are doubtful; see the notes after them.", "values": {"magnetic_order": "antiferromagnetic", "kind_of_order_is_decided_in_this_method": false, "net_moment_μB_per_formula_unit": 0.0, "site_moments_μB": {"Ti1": [0.44, -0.44], "Ti2": [0.48, -0.48], "Ti3": [0.62, -0.62], "Ti4": [0.49, -0.49], "W": [0.07, -0.07]}, "with_spin_orbit": {"sizes_of_spin_moments_μB": {"Ti": {"from": 0.44, "to": 0.61}}}, "without_it_on_the_same_k_points": {"sizes_of_spin_moments_μB": {"Ti": {"from": 0.45, "to": 0.62}}}, "list_of_orders": [{"order": "the ground state's order (spins opposed in none of the Ti2–Ti4 pairs at 2.81 Å, none of the Ti4–Ti4 pairs at 2.83 Å and 2/3 of the Ti3–Ti4 pairs at 2.84 Å)", "energy_meV_per_magnetic_atom": -12.3}, {"order": "spins opposed in all of the Ti2–Ti4 pairs at 2.81 Å, none of the Ti4–Ti4 pairs at 2.83 Å and all of the Ti3–Ti4 pairs at 2.84 Å (0.2 to 0.6 μB on Ti)", "energy_meV_per_magnetic_atom": 0}, {"order": "spins opposed in all of the Ti4–Ti4 pairs at 2.83 Å and 1/3 of the Ti3–Ti4 pairs at 2.84 Å (0.2 to 0.5 μB on only 3/4 of the Ti)", "energy_meV_per_magnetic_atom": 1.8}]}, "structure": {"cell": {"a": 5.234, "b": 4.623, "c": 7.104, "beta": 100.97}, "sites": [["Ti", "2e", 0.0418, 0.25, 0.3518], ["Ti", "2e", 0.2837, 0.25, 0.7356], ["Ti", "2e", 0.4583, 0.25, 0.1443], ["Ti", "2e", 0.8608, 0.25, 0.9261], ["W", "2e", 0.6492, 0.25, 0.541]], "relaxed_in": "r²SCAN", "starting_structure": "a calculated one from the Alexandria database"}, "ground_state": {"method": "r²SCAN", "program": "dft", "energy_above_hull_meV_per_atom": 81}, "notes_on_the_results": {"notes": ["By their coarse meshes of k-points, the list's energies can be several meV off.", "The magnetic order is undecided, since the lowest states are too close to rank with confidence. One of them has a net moment of 2.5 μB per formula unit, and the values are for another. Spins are parallel out to 2.83 Å, and opposed in 2/3 of the Ti3–Ti4 pairs at 2.84 Å and in none of the Ti1–Ti3 pairs at 2.85 Å. Only some starts reach its moments, and DFT often gives such a metal moments that the real one lacks, so this one's may not be real.", "This is the lowest state found from 25 collinear starts. The list's distances and energies, per Ti, are from rougher runs with fewer k-points, on one structure close to the final one. With the two compared states relaxed and with the full k-points, this state lies 0.3 meV per Ti below parallel spins. The list leaves out further states, from +2.8 up.", "Parallel spins gain 6.0 meV per Ti over the state without moments, to which they first led, when they are relaxed from the opposed order's symmetrised structure and larger moments. That shifts atoms by up to 0.24 Å, and the gain includes any tilts or other moves that come with it. The comparison of the orders is with that state."]}}